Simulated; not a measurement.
{"formula": "MnSe3O9", "space_group": "Cc", "property": "dielectric response", "method": {"name": "r²SCAN+U (U = 1.7 eV on Mn) finite displacements for the vibrations and the Born charges, by forces and Berry phases, and HSE06 perturbation theory for the electronic permittivity, at 0 K, in its magnetic order and averaged over that order's domains", "program": "dft", "known_error": "In our tests of this method on magnetic insulators in which HSE06 gave a value, most of them with a U, the electronic permittivity was typically 5% from the measured one (12 crystals, whose mean errors reached 10%), and the static one typically 7% (15, many measured at room temperature, whose mean errors reached 21%)."}, "notes": ["Perturbation theory here doesn't take r²SCAN with spin, so the electronic permittivity is HSE06's, on the same structure.", "The indices and the reflectance, at normal incidence, hold well below the gap and above the vibrations, and the polarisability is by Clausius and Mossotti's relation. A single permittivity is a mean over directions, and the single index and the reflectance follow from the mean electronic permittivity. The principal indices are listed lowest first, and the birefringence is their spread.", "Tensors have x along a and y in the plane of a and b, and a Born tensor is that of the atom at its site's listed position, with a row for each direction of the field. An element's sites are numbered in the structure's order.", "The listed frequencies are harmonic, at Γ and transverse, with each degenerate set given once. Stability away from Γ wasn't calculated.", "The remaining notes are on the crystal's structure and ground state.", "In our tests on oxides of divalent Mn or Ni, the gap in r²SCAN with a U was mostly too narrow, by up to 1.8 eV.", "r²SCAN+U can choose the wrong magnetic order, or give one to a crystal that really has none."], "caution": "Some of these results are doubtful; see the notes after them.", "structure": {"cell": {"a": 13.895, "b": 7.491, "c": 9.715, "beta": 125.8}, "sites": [["Mn", "4a", 0, 0.1983, 0], ["Se", "4a", 0.1374, 0.4302, 0.8209], ["Se", "4a", 0.2675, 0.0062, 0.7844], ["Se", "4a", 0.3542, 0.3526, 0.7009], ["O", "4a", 0.0486, 0.3294, 0.8536], ["O", "4a", 0.0577, 0.4294, 0.1656], ["O", "4a", 0.1357, -0.0028, 0.1055], ["O", "4a", 0.2138, 0.3748, 0.537], ["O", "4a", 0.2773, 0.1175, 0.9327], ["O", "4a", 0.3263, 0.1913, 0.3306], ["O", "4a", 0.3645, 0.1211, 0.7422], ["O", "4a", 0.383, 0.4584, 0.8662], ["O", "4a", 0.4528, 0.3901, 0.6667]], "relaxed_in": "r²SCAN+U (U = 1.7 eV on Mn)", "starting_structure": "a calculated one from the Alexandria database"}, "values": {"static_permittivity": 7.67, "electronic_permittivity": 2.92, "ionic_permittivity": 4.75, "refractive_index": 1.71, "principal_refractive_indices": [1.68, 1.714, 1.729], "birefringence": 0.05, "reflectance_below_the_gap": 0.068, "electronic_polarisability_Å3_per_formula_unit": 19.1, "static_permittivity_tensor": [[6.1, 0, 0.67], [0, 7.93, 0], [0.67, 0, 8.97]], "electronic_permittivity_tensor": [[2.82, 0, 0], [0, 2.99, 0], [0, 0, 2.94]], "born_charges_e": [{"site": "Mn", "mean": 2.87, "tensor": [[2.96, 0.03, -0.24], [-0.12, 2.95, -0.35], [0.3, 0.32, 2.71]]}, {"site": "Se1", "mean": 2.58, "tensor": [[2.22, 0.5, 0.19], [0.39, 2.58, -0.2], [-0.18, 0, 2.93]]}, {"site": "Se2", "mean": 3.43, "tensor": [[3.5, -0.18, 0.06], [1.32, 3.59, 0.36], [-0.32, -0.5, 3.2]]}, {"site": "Se3", "mean": 3.66, "tensor": [[3.3, 0.97, 0.03], [-1.05, 3.84, -0.07], [0.57, -0.09, 3.83]]}, {"site": "O1", "mean": -1.27, "tensor": [[-1.83, -0.52, 0.32], [-0.95, -1.15, 0.4], [0.49, 0.31, -0.83]]}, {"site": "O2", "mean": -1.25, "tensor": [[-0.73, 0.18, 0.18], [-0.1, -1.28, -0.75], [-0.22, -1.19, -1.74]]}, {"site": "O3", "mean": -1.33, "tensor": [[-1.34, 0.19, -0.64], [0.41, -1.15, 0.44], [-0.47, 0.2, -1.49]]}, {"site": "O4", "mean": -1.66, "tensor": [[-1.11, 0.17, -0.6], [0.47, -1.16, 0.95], [-0.67, 0.81, -2.72]]}, {"site": "O5", "mean": -1.14, "tensor": [[-1.04, 0.43, 0.2], [0.21, -1.3, -0.18], [0.28, -0.22, -1.09]]}, {"site": "O6", "mean": -1.36, "tensor": [[-1.2, -0.42, -0.21], [-0.27, -1.71, -0.31], [-0.28, -0.5, -1.15]]}, {"site": "O7", "mean": -1.81, "tensor": [[-1.64, -1.08, 0.24], [-1.1, -2.76, 0.45], [0.25, 0.61, -1.04]]}, {"site": "O8", "mean": -1.38, "tensor": [[-1.12, -0.05, 0.08], [0.2, -1.47, -0.63], [0.02, -0.65, -1.55]]}, {"site": "O9", "mean": -1.34, "tensor": [[-1.96, -0.14, 0.4], [0.16, -0.98, -0.08], [0.23, 0.08, -1.06]]}], "infrared_active_frequencies_cm-1": [22, 33, 48, 58, 65, 66, 72, 84, 90, 92, 93, 94, 103, 111, 114, 123, 124, 128, 140, 144, 148, 149, 156, 166, 167, 185, 190, 202, 203, 204, 204, 229, 236, 242, 243, 244, 246, 272, 285, 319, 321, 327, 338, 341, 344, 367, 367, 375, 376, 383, 389, 399, 404, 436, 439, 520, 527, 615, 615, 791, 796, 878, 882, 890, 896, 914, 915, 919, 931, 932, 937, 947, 973, 980, 986], "permittivity_that_each_adds": [0.02, 0.09, 0.14, 0.0, 0.55, 0.06, 0.01, 0.17, 0.26, 0.1, 0.04, 0.05, 0.01, 0.08, 0.02, 0.01, 0.04, 0.14, 0.0, 0.06, 0.03, 0.02, 0.27, 0.0, 0.02, 0.32, 0.01, 0.28, 0.1, 0.16, 0.1, 0.18, 0.01, 0.02, 0.02, 0.06, 0.01, 0.01, 0.08, 0.18, 0.2, 0.0, 0.0, 0.01, 0.08, 0.0, 0.02, 0.0, 0.02, 0.01, 0.05, 0.04, 0.04, 0.0, 0.0, 0.05, 0.01, 0.03, 0.13, 0.08, 0.01, 0.03, 0.01, 0.03, 0.0, 0.02, 0.0, 0.05, 0.05, 0.03, 0.0, 0.0, 0.0, 0.01, 0.01], "other_optical_frequencies_cm-1": [], "highest_polar_longitudinal_frequency_cm-1": 997}, "ground_state": {"method": "r²SCAN+U", "program": "dft", "energy_above_hull_meV_per_atom": 116, "magnetic_order": "antiferromagnetic"}, "notes_on_the_results": {"notes": ["Of the 4.75 that the ions add to the mean permittivity, 0.55 comes from the vibration at 65 cm⁻¹ (kinetic energy 54% O and 44% Se). The lowest vibration that adds 0.1 or more is at 48 cm⁻¹ (55% Se and 44% O), and adds 0.14. The polar vibrations' mean frequency, weighted by what each adds and taken over inverse squares, is 104 cm⁻¹. That leaves out those under 33 cm⁻¹, which together add only 0.02.", "The lowest optical vibration's kinetic energy is 61% O and 34% Se, and the highest one's 78% O and 22% Se.", "The lowest vibration at Γ, at 22 cm⁻¹, is too near zero to tell whether the crystal would distort.", "In this method a strain lowers the structure's energy, so it is mechanically unstable, and these values are for it undistorted.", "For comparison, the crystal was relaxed again and calculated wholly in PBEsol, with a U of 3.9 eV on Mn. Its volume there is 2.2% larger, and its space group is P1. Its gap on the k-mesh is then 2.21 eV. That gives a mean electronic permittivity of 3.34 and a static one of 8.78, with the lowest vibration at 34 cm⁻¹. That relaxation, and any run in PBEsol with phonons or Berry phases, count in this record's times, but not in its values."]}, "run_times": {"this_property": ["r²SCAN+U finite-difference Γ-point phonons with their ground state (52 atoms, 18 k-points, spin-polarised): 4.1 h on 16 vCPUs (Intel Xeon).", "r²SCAN+U single point with Berry-phase polarisation, 157 runs (52 atoms, 48 k-points, spin-polarised): 78 s to 7.2 min each on 16 vCPUs, summing to 8.6 h.", "HSE06 single point (52 atoms, 6 k-points, spin-polarised): 4.3 min on 16 vCPUs (Intel Xeon).", "HSE06 DFPT permittivity and Born charges with their ground state (52 atoms, 6 k-points, further k-points of its own for the field's response, spin-polarised): 36 min on 32 vCPUs (Intel Xeon).", "PBEsol+U single point, 2 runs (52 atoms, spin-polarised): 49 s (18 k-points) and 2.0 min (60 k-points) on 16 vCPUs (Intel Xeon).", "PBEsol+U relaxation, 2 runs (52 atoms, spin-polarised): 31 s (12 k-points, 2 steps) and 3.2 min (18 k-points, 24 steps) on 16 vCPUs.", "PBEsol+U single point with band energies, 2 runs (52 atoms, 60 k-points, spin-polarised): 95 s (bands at 7 k-points) and 4.0 min (bands at 68 k-points) on 16 vCPUs (Intel Xeon).", "PBEsol+U DFPT Γ-point phonons, permittivity and Born charges with their ground state (52 atoms, 24 k-points, further k-points of its own for the field's response, spin-polarised): 97 min on 16 vCPUs (Intel Xeon).", "Together these used 253 vCPU-hours."]}}